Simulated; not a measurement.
{"material": "LaTe on α-Ga₂O₃(0001)", "family": "contacts to zinc oxide and gallium oxide", "design": {"semiconductor": "alpha-Ga2O3", "face": "(0001)", "contact": "LaTe"}, "name": "LaTe on α-Ga₂O₃(0001)", "semiconductor": "alpha-Ga2O3", "semiconductor_face": "(0001)", "contact": "LaTe", "contact_structure": "relaxed from COD 4344351", "contact_space_group": "Fm-3m", "spin": "none, so any magnetic order is left out", "terminating_element": null, "segregated_element": null, "method": "Periodic cells of alternating semiconductor and contact, each with two interfaces and its own orientation of the contact, which takes the strain. The learned potential PET-MAD chose each cell's endings and arrangement. Our DFT code then relaxed all but the semiconductor's middle in r²SCAN (PAW, 480 eV). A barrier joins r²SCAN's Fermi level to the bulk's HSE06 band edges through the electrostatic potential in that middle, with spin–orbit coupling in the valence edge. It and the interface energy are means of the cell's two interfaces. The interface energy is against the bulk semiconductor and the strained contact, whose strain energy is the learned potential's, at the chemical potentials given, which are in the middle of any range that is left free, and against the pure element for any added atoms. That with no reservoir has each cell at the potentials that favour it least, of those that the two crystals allow. A relaxation has settled once its forces are under 0.12 eV/Å and the next step promises under 0.03 eV, or once they are under 0.35 eV/Å and two steps have gained under 0.03 eV.", "check_against_measurements": {"summary": "This method failed its comparison with measurements on such contacts. Against published electron barriers of 28 contacts on ZnO and β-Ga₂O₃, it was 0.57 eV off (root mean square), and 0.28 eV too low on average. The difference between two contacts was 0.75 eV off, which is worse than the 0.25 eV of predicting none, as it makes barriers vary with the metal far more than measured ones do. Compounds and interface energies are unchecked. That comparison came before the search was made to favour stoichiometric faces, and a rerun of most of its cases was still worse than predicting none. The calculated gaps of ZnO and β-Ga₂O₃ are only 2.50 and 4.19 eV, against a measured 3.35 (as quoted in Allen's thesis, University of Canterbury, 2008) and 4.88 (as quoted by Mock et al., Physical Review B 96, 245205, 2017), so hole barriers are probably too low. So these values are this method's, and aren't known to be a real contact's.", "properties": {}}, "notes": ["every interface is clean and at 0 K; the search lets the outer 3 to 4 Å of each crystal mix, which for a reactive metal can take up most or all of the contact, as that may be only 11 Å thick", "the search is short and can miss the lowest arrangement, and the barriers have no image lowering or band bending", "the k-mesh is shifted to leave out the zone's centre, so states at a band's very edge aren't sampled; a negative barrier means that the Fermi level lies in the band, and its size is rough", "VASP supplied the band edges' small steps from the k-mesh to the true extrema, and the spin–orbit shift", "in choosing the cells, any more or less O than a stoichiometric face has was priced at whichever end of the semiconductor's range of chemical potentials favours it least"], "caution": "Some of these results are doubtful; see the notes after them.", "electron_barrier_eV": 1.21, "hole_barrier_eV": 3.42, "hse06_band_gap_eV": 4.62, "interface_energy_J_per_m2": -2.62, "interface_energy_with_no_reservoir_J_per_m2": 0.22, "values_are": "means over the cells", "cells_without_a_result": 0, "barrier_standard_error_eV": 0.27, "barrier_standard_error_is": "from the 0.27 eV by which such a contact's cells usually scatter", "chemical_potentials_against_the_elements_eV": {"Ga": -2.59, "O": -1.72, "La": -1.84, "Te": -1.84}, "cells": [{"contact_face": "(111)", "contact_strains_percent": [-6.0, -6.0], "area_angstrom2": 64.5, "formula": "Ga54La16O90Te12", "electron_barrier_eV": 1.21, "hole_barrier_eV": 3.42, "interface_energy_J_per_m2": -2.62, "rough_electron_barriers_at_the_semiconductors_upper_and_lower_faces_from_the_field_in_its_middle_eV": [0.98, 1.44], "k_mesh": [4, 4, 1], "largest_force_eV_per_angstrom": 0.084, "relaxation_settled": true, "thickest_mixed_layer_angstrom": 0.0, "contact_atoms": 28, "contact_atoms_over_3.6_angstrom_from_the_semiconductors": 20, "structure_from_the_learned_potential": {"lattice_angstrom": [[0.0, 8.633, 0.0], [-7.476, -4.317, 0.0], [2.489, -1.445, 36.219]], "species": ["Te", "Te", "Te", "Te", "La", "La", "La", "La", "O", "O", "O", "O", "O", "O", "O", "O", "O", "Ga", "Ga", "Ga", "Ga", "Ga", "Ga", "O", "O", "O", "O", "O", "O", "O", "O", "O", "Ga", "Ga", "Ga", "Ga", "Ga", "Ga", "O", "O", "O", "O", "O", "O", "O", "O", "O", "Ga", "Ga", "Ga", "Ga", "Ga", "Ga", "O", "O", "O", "O", "O", "O", "O", "O", "O", "Ga", "Ga", "Ga", "Ga", "Ga", "Ga", "O", "O", "O", "O", "O", "O", "O", "O", "O", "Ga", "Ga", "Ga", "Ga", "Ga", "Ga", "O", "O", "O", "O", "O", "O", "O", "O", "O", "Ga", "Ga", "Ga", "Ga", "Ga", "Ga", "O", "O", "O", "O", "O", "O", "O", "O", "O", "Ga", "Ga", "Ga", "Ga", "Ga", "Ga", "O", "O", "O", "O", "O", "O", "O", "O", "O", "Ga", "Ga", "Ga", "Ga", "Ga", "Ga", "O", "O", "O", "O", "O", "O", "O", "O", "O", "Ga", "Ga", "Ga", "Ga", "Ga", "Ga", "O", "O", "O", "O", "O", "O", "O", "O", "O", "La", "La", "La", "La", "Te", "Te", "Te", "Te", "La", "La", "La", "La", "Te", "Te", "Te", "Te", "La", "La", "La", "La"], "cartesian_positions_angstrom": [[-1.354, 3.613, -12.873], [-1.178, -0.622, -12.869], [-4.982, 5.76, -12.838], [-4.936, 1.34, -12.873], [-7.474, 1.44, -10.683], [-7.277, -2.117, -10.222], [-3.178, -1.271, -10.222], [-4.493, 3.389, -10.224], [-5.428, -1.392, -9.169], [-3.471, 5.398, -9.17], [-6.048, 4.624, -9.17], [-0.686, 4.33, -9.11], [-0.888, 7.061, -9.107], [-5.898, 1.557, -9.108], [-1.06, 1.195, -8.928], [-2.998, 2.8, -8.923], [-3.419, 0.319, -8.923], [-2.346, 4.308, -8.068], [-0.078, 8.512, -8.068], [-5.05, 0.13, -8.067], [-4.983, 5.755, -7.706], [-7.476, 1.44, -7.631], [-2.492, 1.438, -7.63], [-6.726, 2.979, -6.788], [-6.518, 0.021, -6.788], [-1.706, 5.635, -6.788], [-6.695, -2.988, -6.779], [-4.223, -1.34, -6.778], [-4.031, 4.329, -6.778], [-1.537, -0.017, -6.68], [-1.707, 2.992, -6.68], [-4.229, 1.34, -6.678], [0.034, 2.858, -5.907], [-2.525, -1.458, -5.907], [-4.983, 2.916, -5.906], [-4.964, 0.023, -5.284], [-7.506, -4.311, -5.285], [-2.482, 4.288, -5.284], [-3.248, -0.137, -4.474], [-0.749, 1.572, -4.474], [-3.478, 2.882, -4.474], [-5.756, 4.191, -4.507], [-3.244, 5.869, -4.507], [-5.952, -1.427, -4.508], [-0.739, 4.191, -4.495], [-5.752, 1.58, -4.494], [-0.983, 7.178, -4.495], [-2.492, 1.439, -3.657], [-4.984, -2.878, -3.657], [0.0, 5.755, -3.657], [0.0, 2.878, -3.064], [-2.492, -1.439, -3.064], [-4.984, 2.878, -3.064], [-6.72, 0.128, -2.24], [-1.736, 2.75, -2.24], [-6.498, -2.878, -2.24], [-1.736, 0.128, -2.24], [-4.228, -1.567, -2.24], [-1.513, 5.755, -2.24], [-4.228, 4.445, -2.24], [-6.72, 2.75, -2.24], [-4.005, 1.439, -2.24], [-4.984, 0.0, -1.417], [-7.476, -4.316, -1.417], [-2.492, 4.316, -1.417], [-2.492, 1.439, -0.823], [-4.984, 5.755, -0.823], [-7.476, 1.439, -0.823], [-0.757, 1.311, 0.0], [-5.741, -1.311, 0.0], [-0.979, 4.316, 0.0], [-3.249, 5.627, 0.0], [-0.757, 7.322, 0.0], [-3.471, 0.0, 0.0], [-5.741, 1.311, 0.0], [-3.249, 3.006, 0.0], [-5.963, 4.316, 0.0], [0.0, 2.878, 0.823], [-2.492, -1.439, 0.823], [-4.984, 2.878, 0.823], [-4.984, 0.0, 1.417], [-7.476, -4.316, 1.417], [-2.492, 4.316, 1.417], [-4.228, 1.567, 2.24], [-6.72, -0.128, 2.24], [-4.005, -1.439, 2.24], [-6.72, -2.75, 2.24], [-1.736, -0.128, 2.24], [-6.498, 2.878, 2.24], [-1.736, 5.884, 2.24], [-4.228, 4.188, 2.24], [-1.513, 2.878, 2.24], [-2.492, 1.439, 3.064], [-4.984, -2.878, 3.064], [0.0, 5.755, 3.064], [0.0, 2.878, 3.657], [-2.492, -1.439, 3.657], [-4.984, 2.878, 3.657], [-5.742, -1.562, 4.51], [-3.252, 0.125, 4.51], [-5.958, 1.437, 4.509], [-0.755, 7.066, 4.492], [-5.742, 4.446, 4.491], [-0.978, 1.438, 4.491], [-3.257, 2.742, 4.493], [-0.746, 4.442, 4.493], [-3.472, 5.766, 4.492], [-4.984, 0.0, 5.335], [-7.476, -4.317, 5.298], [-2.492, 4.317, 5.276], [-2.508, 1.43, 5.894], [-4.984, -2.858, 5.894], [0.016, 5.746, 5.895], [-1.742, 2.989, 6.704], [-4.017, 4.331, 6.704], [-1.716, 5.631, 6.705], [-6.722, 2.997, 6.746], [-1.52, 0.007, 6.746], [-6.709, -3.002, 6.748], [-4.242, 1.302, 6.784], [-6.481, -0.009, 6.784], [-4.229, -1.293, 6.785], [-4.994, 2.906, 7.543], [-0.02, 2.856, 7.544], [-2.463, 7.19, 7.544], [-2.492, 4.318, 8.077], [0.0, 8.634, 8.154], [-4.985, 0.002, 8.198], [-0.756, 4.134, 8.87], [-3.518, 2.906, 8.869], [-3.201, 5.913, 8.87], [-0.959, 7.247, 9.023], [-5.795, 4.179, 9.024], [-0.721, 1.527, 9.024], [-3.224, -0.072, 9.111], [-5.802, 1.562, 9.11], [-5.925, -1.487, 9.112], [-0.146, 5.654, 9.741], [-2.507, 1.617, 9.74], [-4.822, 5.681, 9.74], [-7.38, -1.418, 10.438], [-2.558, -1.364, 10.439], [-5.014, 2.787, 10.437], [-1.661, 2.762, 11.03], [-1.559, 5.818, 11.032], [-4.253, 4.376, 11.028], [-6.854, 0.237, 11.267], [-4.252, -1.738, 11.273], [-3.845, 1.505, 11.268], [-1.929, -0.35, 12.047], [-6.202, 2.822, 12.051], [-6.816, -2.46, 12.052], [-4.985, 0.005, 12.455], [-1.588, 1.703, 12.878], [-5.209, 4.849, 12.876], [-0.675, 6.414, 12.88], [-3.664, -2.076, 15.308], [-7.444, -0.099, 15.309], [-3.842, 2.19, 15.307], [-0.0, 0.006, 15.423], [-2.52, 0.043, 17.358], [-6.182, -2.154, 17.361], [-2.493, 4.32, 17.294], [-6.254, 2.118, 17.357], [-1.226, 2.191, 19.336], [-4.984, 0.001, 19.375], [-1.283, 6.477, 19.335], [-4.966, 4.281, 19.335], [-3.775, -2.18, 21.358], [-0.0, -0.0, 21.315], [-3.704, 2.137, 21.361], [-0.0, 4.358, 21.361]]}, "structure_relaxed_in_r2scan": {"lattice_angstrom": [[0.0, 8.633, 0.0], [-7.476, -4.317, 0.0], [2.502, -1.413, 36.185]], "species": ["Te", "Te", "Te", "Te", "La", "La", "La", "La", "O", "O", "O", "O", "O", "O", "O", "O", "O", "Ga", "Ga", "Ga", "Ga", "Ga", "Ga", "O", "O", "O", "O", "O", "O", "O", "O", "O", "Ga", "Ga", "Ga", "Ga", "Ga", "Ga", "O", "O", "O", "O", "O", "O", "O", "O", "O", "Ga", "Ga", "Ga", "Ga", "Ga", "Ga", "O", "O", "O", "O", "O", "O", "O", "O", "O", "Ga", "Ga", "Ga", "Ga", "Ga", "Ga", "O", "O", "O", "O", "O", "O", "O", "O", "O", "Ga", "Ga", "Ga", "Ga", "Ga", "Ga", "O", "O", "O", "O", "O", "O", "O", "O", "O", "Ga", "Ga", "Ga", "Ga", "Ga", "Ga", "O", "O", "O", "O", "O", "O", "O", "O", "O", "Ga", "Ga", "Ga", "Ga", "Ga", "Ga", "O", "O", "O", "O", "O", "O", "O", "O", "O", "Ga", "Ga", "Ga", "Ga", "Ga", "Ga", "O", "O", "O", "O", "O", "O", "O", "O", "O", "Ga", "Ga", "Ga", "Ga", "Ga", "Ga", "O", "O", "O", "O", "O", "O", "O", "O", "O", "La", "La", "La", "La", "Te", "Te", "Te", "Te", "La", "La", "La", "La", "Te", "Te", "Te", "Te", "La", "La", "La", "La"], "cartesian_positions_angstrom": [[-1.367, 3.623, -12.84], [-1.15, -0.613, -12.83], [-4.979, 5.762, -12.78], [-4.937, 1.319, -12.84], [-7.471, 1.439, -10.685], [-7.286, -2.099, -10.197], [-3.155, -1.272, -10.198], [-4.506, 3.377, -10.201], [-5.436, -1.396, -9.124], [-3.473, 5.407, -9.124], [-6.04, 4.623, -9.124], [-0.691, 4.339, -9.06], [-0.879, 7.06, -9.058], [-5.902, 1.547, -9.061], [-1.058, 1.199, -8.889], [-3.004, 2.8, -8.889], [-3.415, 0.314, -8.885], [-2.348, 4.308, -8.049], [-0.078, 8.512, -8.049], [-5.049, 0.128, -8.048], [-4.983, 5.756, -7.705], [-7.477, 1.439, -7.642], [-2.492, 1.439, -7.615], [-6.732, 2.976, -6.757], [-6.518, 0.028, -6.757], [-1.702, 5.63, -6.756], [-6.689, -2.992, -6.742], [-4.229, -1.344, -6.74], [-4.033, 4.336, -6.741], [-1.538, -0.014, -6.65], [-1.71, 2.99, -6.651], [-4.227, 1.34, -6.65], [0.036, 2.862, -5.901], [-2.523, -1.462, -5.901], [-4.988, 2.916, -5.901], [-4.964, 0.02, -5.28], [-7.503, -4.31, -5.28], [-2.484, 4.29, -5.281], [-3.252, -0.137, -4.456], [-0.747, 1.569, -4.456], [-3.477, 2.886, -4.456], [-5.757, 4.19, -4.487], [-3.242, 5.868, -4.486], [-5.953, -1.425, -4.486], [-0.745, 4.192, -4.475], [-5.749, 1.575, -4.474], [-0.981, 7.183, -4.474], [-2.492, 1.439, -3.657], [-4.984, -2.878, -3.657], [0.0, 5.755, -3.657], [0.0, 2.878, -3.064], [-2.492, -1.439, -3.064], [-4.984, 2.878, -3.064], [-6.72, 0.128, -2.24], [-1.736, 2.75, -2.24], [-6.498, -2.878, -2.24], [-1.736, 0.128, -2.24], [-4.228, -1.567, -2.24], [-1.513, 5.755, -2.24], [-4.228, 4.445, -2.24], [-6.72, 2.75, -2.24], [-4.005, 1.439, -2.24], [-4.984, 0.0, -1.417], [-7.476, -4.316, -1.417], [-2.492, 4.316, -1.417], [-2.492, 1.439, -0.823], [-4.984, 5.755, -0.823], [-7.476, 1.439, -0.823], [-0.757, 1.311, 0.0], [-5.741, -1.311, 0.0], [-0.979, 4.316, 0.0], [-3.249, 5.627, 0.0], [-0.757, 7.322, 0.0], [-3.471, 0.0, 0.0], [-5.741, 1.311, 0.0], [-3.249, 3.006, 0.0], [-5.963, 4.316, 0.0], [0.0, 2.878, 0.823], [-2.492, -1.439, 0.823], [-4.984, 2.878, 0.823], [-4.984, 0.0, 1.417], [-7.476, -4.316, 1.417], [-2.492, 4.316, 1.417], [-4.228, 1.567, 2.24], [-6.72, -0.128, 2.24], [-4.005, -1.439, 2.24], [-6.72, -2.75, 2.24], [-1.736, -0.128, 2.24], [-6.498, 2.878, 2.24], [-1.736, 5.884, 2.24], [-4.228, 4.188, 2.24], [-1.513, 2.878, 2.24], [-2.492, 1.439, 3.064], [-4.984, -2.878, 3.064], [0.0, 5.755, 3.064], [0.0, 2.878, 3.657], [-2.492, -1.439, 3.657], [-4.984, 2.878, 3.657], [-5.739, -1.56, 4.494], [-3.255, 0.126, 4.494], [-5.959, 1.435, 4.494], [-0.752, 7.07, 4.474], [-5.746, 4.447, 4.475], [-0.978, 1.434, 4.475], [-3.254, 2.744, 4.476], [-0.749, 4.443, 4.476], [-3.473, 5.763, 4.477], [-4.985, 0.0, 5.337], [-7.477, -4.316, 5.298], [-2.492, 4.317, 5.276], [-2.509, 1.43, 5.894], [-4.984, -2.859, 5.894], [0.015, 5.746, 5.894], [-1.736, 2.99, 6.68], [-4.02, 4.325, 6.681], [-1.721, 5.634, 6.682], [-6.717, 2.999, 6.722], [-1.522, 0.002, 6.723], [-6.714, -3.001, 6.724], [-4.242, 1.3, 6.763], [-6.483, -0.008, 6.762], [-4.227, -1.292, 6.761], [-4.995, 2.903, 7.542], [-0.018, 2.855, 7.542], [-2.464, 7.19, 7.543], [-2.492, 4.316, 8.071], [-0.0, 8.632, 8.141], [-4.985, -0.001, 8.196], [-0.759, 4.142, 8.84], [-3.51, 2.902, 8.841], [-3.207, 5.904, 8.842], [-0.951, 7.236, 8.991], [-5.792, 4.192, 8.991], [-0.734, 1.52, 8.991], [-3.216, -0.071, 9.063], [-5.807, 1.566, 9.062], [-5.93, -1.498, 9.063], [-0.145, 5.642, 9.74], [-2.518, 1.62, 9.74], [-4.814, 5.686, 9.741], [-7.371, -1.438, 10.43], [-2.547, -1.348, 10.43], [-5.036, 2.785, 10.429], [-1.654, 2.754, 11.008], [-1.558, 5.824, 11.008], [-4.265, 4.371, 11.009], [-6.843, 0.219, 11.209], [-4.246, -1.72, 11.21], [-3.866, 1.498, 11.21], [-1.944, -0.334, 12.015], [-6.217, 2.8, 12.014], [-6.796, -2.469, 12.014], [-4.986, -0.0, 12.447], [-1.567, 1.709, 12.888], [-5.217, 4.817, 12.888], [-0.698, 6.425, 12.888], [-3.65, -2.069, 15.237], [-7.449, -0.13, 15.231], [-3.866, 2.184, 15.237], [-0.002, 0.001, 15.389], [-2.522, 0.062, 17.346], [-6.163, -2.138, 17.345], [-2.485, 4.327, 17.258], [-6.257, 2.11, 17.343], [-1.21, 2.209, 19.303], [-4.977, 0.014, 19.365], [-1.29, 6.493, 19.302], [-4.96, 4.282, 19.296], [-3.775, -2.187, 21.323], [0.01, 0.012, 21.274], [-3.678, 2.159, 21.323], [-0.006, 4.388, 21.325]]}}], "notes_on_the_results": {"notes": ["in cell 1 the two interfaces together hold much more O than the semiconductor's formula gives, as the search could add and remove atoms; a real contact with less O to draw on could have another barrier", "a negative interface energy may mean that the two crystals gain by reacting, or may come from where a free chemical potential was put in its range. The barrier is that of the arrangements found, and another search could give a different one", "the search could add or remove atoms at the chemical potentials given, as if from a reservoir, and the interface energy includes what that gained; had the two crystals been their only source, with pure elements left over, the same cells would give 0.22 J/m², or less if those elements reacted in turn"]}, "run_times": ["structure search with the learned potential PET-MAD (172 atoms): 1,268 s on 16 vCPUs (AMD EPYC).", "r²SCAN relaxation in our DFT code (172 atoms): 222 s on 16 vCPUs (Intel Xeon).", "r²SCAN single point in our DFT code (172 atoms): 1,137 s on 16 vCPUs (Intel Xeon)."]}